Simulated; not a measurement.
{"formula": "Zn3In2S6", "space_group": "P3m1", "property": "point defect", "of": {"defect": "S vacancy", "site": ["S", "1a", 0, 0, 0.556]}, "method": {"name": "HSE06 supercell at one k-point, with the atoms held where r²SCAN+rVV10 left them after a search in PBEsol, and corrected for its size", "program": "VASP 6.6.1, with our DFT code for the band gap and the permittivities, and pydefect 0.10.1 for the correction", "known_error": "Seven anion vacancies' levels were 0.5 eV from measured ones on average."}, "caution": "Some of these results are doubtful; see the notes after them.", "values": {"host_band_gap_eV": 0.77, "stable_charges": null, "transition_levels": [{"charges": "+2/+1", "above_valence_band_eV": null, "below_conduction_band_eV": null}, {"charges": "+1/0", "above_valence_band_eV": null, "below_conduction_band_eV": null}]}, "structure": {"cell": {"a": 3.859, "c": 18.157}, "sites": [["Zn", "1a", 0, 0, 0], ["Zn", "1a", 0, 0, 0.4221], ["Zn", "1b", "1/3", "2/3", 0.5892], ["In", "1b", "1/3", "2/3", 0.1845], ["In", "1c", "2/3", "1/3", 0.7957], ["S", "1a", 0, 0, 0.2401], ["S", "1a", 0, 0, 0.556], ["S", "1a", 0, 0, 0.8764], ["S", "1b", "1/3", "2/3", 0.0461], ["S", "1b", "1/3", "2/3", 0.3847], ["S", "1b", "1/3", "2/3", 0.7232]], "relaxed_in": "r²SCAN+rVV10", "starting_structure": "a calculated one from the Materials Project"}, "ground_state": {"method": "r²SCAN+rVV10", "program": "our DFT code", "energy_above_hull_meV_per_atom": 78, "magnetic_order": "none"}, "notes_on_the_results": {"notes": ["The perfect crystal gains by a distortion that a defect or a carrier set off in another calculation, so it is probably unstable at 0 K, and these numbers are for the undistorted form.", "Charges from +2 to 0 were calculated, in a supercell of 77 atoms whose images lie 10.2 Å apart. There, at one mean-value k-point, away from Γ, VASP relaxed nine defect structures with PBEsol, and then, with r²SCAN+rVV10, the best at each charge that the defect held. A relaxation stops, often at its first step in the second functional, once it is predicted to gain under 4 meV more in the first or 8 meV in the second, and that gain is counted. One that runs out of steps may have up to 50 meV left. The size correction (after Kumagai and Oba) uses a static permittivity of 11.4 to 13.0 by axis, from our DFT code's perturbation theory with r²SCAN. That functional gives this crystal a direct gap of only 0.33 eV, so the permittivity is a rough one, from a coarse k-mesh that avoids the points of high symmetry. Of three sites it is on the one that is lowest at a charge of +2, by 0.09 and 0.85 eV in PBEsol. Its other charges were started only there, and on another site its levels may differ. Of the six sites that S has, only three were calculated.", "VASP then ran HSE06 on three of the defect's structures and on the perfect cell, with the atoms held. Those are the states that were stable in r²SCAN or might become so, and the hybrid hasn't tested any other charge. The valence-band top is the perfect cell's highest level, moved by r²SCAN's step from its k-point to the true top, and the gap of 0.8 eV is HSE06's by our DFT code.", "As the Fermi level rises through the gap, the defect's charge seems to go from +2 to +1, then 0. (+2/+1) isn't settled: at a charge of +1, not every starting structure settled in the search for a distortion that traps its electron. (+1/0) isn't settled: at a charge of +1, not every starting structure settled in the search for a distortion that traps its electron. It isn't known whether the defect can turn negative.", "Counting from the valence-band top, the study from r²SCAN+rVV10's energies, in the same gap, has (+2/+1) not settled; (+1/0) not settled. Not all of that study's levels are settled.", "At a charge of +2, its 4 nearest Zn (at first 2.31 to 2.43 Å away) move by 0.4 to 0.6 Å outwards.", "In HSE06 some of the charge is in a band at a charge of +1, so that state is left out.", "These further numbers aren't settled. A state at a charge of +1 isn't counted, since some of the charge is in a band. If it is counted, then by HSE06's own states, at +2, +1 and 0, (+1/0) lies 0.27 eV inside the conduction band, and (+2/+1) lies 0.28 eV inside the conduction band. The energy of so spread an electron depends on the cell. At its one k-point, the perfect crystal's lowest empty level lies 0.63 eV above the conduction-band bottom, and the electron gains up to 0.08 eV by exchange with itself.", "The remaining notes are on the crystal's structure and ground state.", "In r²SCAN+rVV10, a gap as narrow as this crystal's is often half the real one, or less."]}, "run_times": {"this_property": ["Our DFT code, r²SCAN single point, 2 runs (11 atoms): 10 s (36 k-points) and 13 s (200 k-points) on 4 vCPUs (Intel Xeon).", "Our DFT code, r²SCAN single point with band energies (11 atoms, 144 k-points, bands at 79 k-points): 7 s on 16 vCPUs (AMD EPYC).", "Our DFT code, r²SCAN single point with band energies, 2 runs (11 atoms, 144 k-points): 8 s (bands at 4 k-points) and 13 s (bands at 12 k-points) on 4 vCPUs.", "Our DFT code, HSE06 single point with band energies (11 atoms, 98 k-points, bands at 1 k-point): 2.5 min on 16 vCPUs (AMD EPYC).", "Our DFT code, r²SCAN DFPT permittivity and Born charges with their ground state (11 atoms, 36 k-points): 5.3 min on 4 vCPUs (Intel Xeon 6975P-C).", "Our DFT code, r²SCAN DFPT Γ-point phonons with their ground state (11 atoms, 36 k-points): 65 min on 4 vCPUs (Intel Xeon Platinum 8259CL).", "pydefect, finite-size charge corrections, 10 runs: 2 to 3 s each on 4 vCPUs (AMD EPYC), summing to 26 s.", "Its runs, timed or not, include those on the perfect crystal, and the semilocal search for the defect's structures."]}}